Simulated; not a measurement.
{"formula": "Cu3PSe4", "space_group": "I-42m", "property": "point defect", "of": {"defect": "interstitial Cu"}, "method": {"name": "HSE06 supercell at one k-point, with the atoms held where r²SCAN left them after a search in PBEsol, and corrected for its size", "program": "VASP 6.6.1, with our DFT code for the band gap and the permittivities, and pydefect 0.10.1 for the correction"}, "notes": ["Charges from +3 to −3 were calculated, in a supercell of 48 atoms whose images lie 10.2 Å apart. There, at one mean-value k-point, away from Γ, VASP relaxed 16 defect structures with PBEsol, and then, with r²SCAN, the best at each charge that the defect held. A relaxation stops, often at its first step in the second functional, once it is predicted to gain under 4 meV more in the first or 8 meV in the second, and that gain is counted. One that runs out of steps may have up to 50 meV left. The size correction (after Kumagai and Oba) uses a static permittivity of 14.1 to 14.2 by axis, from our DFT code's perturbation theory with r²SCAN. That functional gives this crystal a direct gap of only 0.28 eV, so the permittivity is a rough one, from a coarse k-mesh that avoids the points of high symmetry.", "Where Cu has a partly filled d or f shell, its levels are less sure, since its structures and spins come from semilocal functionals, and a hybrid too can misplace such a shell.", "Only its likeliest places were calculated, so a lower one may have been missed. Only the nearest neighbours are listed, so longer bonds may be left out.", "The remaining notes are on the crystal's structure and ground state.", "r²SCAN puts Cu's and Ag's filled d levels too high, so such a compound's gap is typically 0.6 to 1.1 eV too narrow, and can close."], "caution": "Some of these results are doubtful; see the notes after them.", "structure": {"cell": {"a": 5.497, "c": 10.826}, "sites": [["Cu", "2a", 0, 0, 0], ["Cu", "4d", 0, 0.5, 0.25], ["P", "2b", 0, 0, 0.5], ["Se", "8i", 0.239, 0.239, 0.3767]], "relaxed_in": "r²SCAN", "starting_structure": "a calculated one from the Open Quantum Materials Database"}, "values": {"host_band_gap_eV": 0.95, "stable_charges": [1, 0], "further_charges_may_be_stable": true, "transition_levels": [{"charges": "+1/0", "above_valence_band_eV": null, "below_conduction_band_eV": null}]}, "ground_state": {"method": "r²SCAN", "program": "our DFT code", "energy_above_hull_meV_per_atom": 0, "magnetic_order": "none"}, "notes_on_the_results": {"notes": ["VASP then ran HSE06 on three of the defect's structures and on the perfect cell, with the atoms held. Those are the states that were stable in r²SCAN or might become so, with any other spin that lay lowest in PBEsol but that neither of the two could hold, and the hybrid hasn't tested any other charge. The valence-band top is the perfect cell's highest level, moved by r²SCAN's step from its k-point to the true top, and the gap of 1.0 eV is HSE06's by our DFT code.", "As the Fermi level rises through the gap, the defect's charge goes from +1 to 0. (+1/0) isn't settled: at a charge of 0, not every starting structure settled in the search for a distortion that traps its electron. It isn't known whether the defect can turn negative.", "Counting from the valence-band top, the study from r²SCAN's energies, in the same gap, has (+1/−1) unsettled at 0.82 eV.", "At a charge of +1, it has 3 Cu at 2.44 to 2.47 Å, 1 P at 2.44 Å and 6 Se at 2.69 to 2.88 Å.", "Another form of this crystal is 4 meV per atom lower, so this one may be unstable to a distortion that this supercell can't hold."], "on_the_method": {"known_error": "This sort of defect wasn't checked systematically, but donors' levels deeper than 0.1 eV were 0.3 eV from measured ones on average, and anion vacancies' 0.5 eV."}}, "run_times": {"this_property": ["Our DFT code, r²SCAN single point (8 atoms, 75 k-points): 7 s on 4 vCPUs (AMD EPYC).", "Our DFT code, HSE06 single point with band energies (8 atoms, 5×5×5 k-mesh, bands at 3 k-points): 78 s on 16 vCPUs (AMD EPYC).", "Our DFT code, HSE06 single point (8 atoms, 5×5×5 k-mesh): 36 s on 16 vCPUs (AMD EPYC).", "Our DFT code, r²SCAN single point with band energies (8 atoms, 147 k-points, bands at 4 k-points): 11 s on 4 vCPUs (AMD EPYC).", "Our DFT code, r²SCAN DFPT permittivity and Born charges with their ground state (8 atoms, 75 k-points): 13 min on 4 vCPUs (AMD EPYC).", "Our DFT code, r²SCAN DFPT Γ-point phonons with their ground state (8 atoms, 75 k-points): 15 min on 16 vCPUs (AMD EPYC).", "pydefect, finite-size charge corrections, 20 runs: 2 s each on 4 vCPUs, summing to 40 s.", "Its runs, timed or not, include those on the perfect crystal, and the semilocal search for the defect's structures."]}}